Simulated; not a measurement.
{"formula": "FeNi4Pt", "space_group": "C2/m", "property": "Bader charges", "method": {"name": "r²SCAN, with Bader's analysis of the density", "program": "our DFT code", "known_error": "In our tests on over 100 crystals, our DFT code's and VASP's mean charges of an element differed by 0.01 e in the median, and by about 0.3 e at most, in perchlorates, where our DFT code's match a calculation with all the electrons."}, "notes": ["Sites are numbered by element in the order of the structure's list, and are given only where an element's atoms differ by 0.05 e or more.", "A Bader charge is not an oxidation state: in a salt it's usually smaller, and in an alloy it also counts how the atoms share the space.", "Our own script averages the atoms' charges, and gives any maximum of the density on a bond between two like atoms of a non-metal or metalloid to those atoms.", "Electrons between the atoms, as in an electride, count as an atom's unless the density has a maximum there.", "The values leave out spin–orbit coupling.", "The remaining notes are on the crystal's structure and ground state.", "r²SCAN puts the magnetic metals Cr, Fe and Co too low in energy beside many of their compounds, so one that has been made can seem unstable, most of all where that element is among its competing phases.", "r²SCAN can give a metal moments that are too large, or that the real one lacks, and can choose the wrong order."], "structure": {"cell": {"a": 8.003, "b": 3.597, "c": 5.117, "beta": 108.5}, "sites": [["Fe", "2a", 0, 0, 0], ["Ni", "4i", 0.3289, 0, 0.1591], ["Ni", "4i", 0.3355, 0, 0.6774], ["Pt", "2c", 0, 0, 0.5]], "relaxed_in": "r²SCAN", "starting_structure": "a calculated one from the Alexandria database"}, "values": {"mean_charges_e": {"Fe": 0.62, "Ni": 0.04, "Pt": -0.79}, "charges_of_unlike_sites_e": {"Ni1": -0.02, "Ni2": 0.1}, "mean_basin_volumes_Å3": {"Fe": 10.0, "Ni": 10.7, "Pt": 16.9}}, "ground_state": {"method": "r²SCAN", "program": "our DFT code", "energy_above_hull_meV_per_atom": 19, "magnetic_order": "ferromagnetic"}, "notes_on_the_results": {"notes": ["The remaining notes are on the crystal's structure and ground state.", "The crystal's relaxation began in space group Immm with 6 atoms in the primitive cell, and didn't keep that symmetry."]}, "run_times": {"this_property": ["Our DFT code, r²SCAN single point with Bader charges (12 atoms, 735 k-points, spin-polarised): 3.2 min on 16 vCPUs (Intel Xeon)."]}}